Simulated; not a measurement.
{"formula": "Sr2MgRh3As4", "space_group": "P-4m2", "property": "Bader charges", "method": {"name": "r²SCAN, with Bader's analysis of the density", "program": "our DFT code", "known_error": "In our tests on over 100 crystals, our DFT code's and VASP's mean charges of an element differed by 0.01 e in the median, and by about 0.3 e at most, in perchlorates, where our DFT code's match a calculation with all the electrons."}, "notes": ["Sites are numbered by element in the order of the structure's list, and are given only where an element's atoms differ by 0.05 e or more.", "A Bader charge is not an oxidation state: in a salt it's usually smaller, and in an alloy it also counts how the atoms share the space.", "Our own script averages the atoms' charges, and gives any maximum of the density on a bond between two like atoms of a non-metal or metalloid to those atoms.", "Electrons between the atoms, as in an electride, count as an atom's unless the density has a maximum there."], "values": {"mean_charges_e": {"Sr": 1.4, "Mg": 1.6, "Rh": -0.54, "As": -0.69}, "charges_of_unlike_sites_e": {"Rh1": -0.66, "Rh2": -0.48, "As1": -0.21, "As2": -0.19, "As3": -1.18}, "mean_basin_volumes_Å3": {"Sr": 18.0, "Mg": 6.2, "Rh": 20.8, "As": 23.0}}, "structure": {"cell": {"a": 4.371, "c": 10.283}, "sites": [["Sr", "2g", 0, 0.5, 0.2616], ["Mg", "1a", 0, 0, 0], ["Rh", "1b", 0.5, 0.5, 0], ["Rh", "2g", 0, 0.5, 0.6093], ["As", "1c", 0.5, 0.5, 0.5], ["As", "1d", 0, 0, 0.5], ["As", "2g", 0, 0.5, 0.8556]], "relaxed_in": "r²SCAN", "starting_structure": "a calculated one from the Alexandria database"}, "ground_state": {"method": "r²SCAN", "program": "our DFT code", "energy_above_hull_meV_per_atom": 112, "magnetic_order": "none"}, "run_times": {"this_property": ["Our DFT code, r²SCAN single point with Bader charges (10 atoms, 432 k-points): 33 s on 4 vCPUs (AMD EPYC)."]}}